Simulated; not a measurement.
{"property": "core-level binding energies and their shifts (XPS)", "surface": "bare MgO(100)", "species": "AlMe2(OiPr) (isopropoxodimethylaluminium), adsorbed whole. Its Al is bonded to 1 O of the surface; its O is bonded to 1 Mg of the surface.", "structure_from": "r²SCAN+rVV10 in our DFT code relaxed it, after a search with a learned potential. It's the lowest structure found in which the adsorbate stays whole, and its reactions, which may lead lower, weren't searched for. In that functional it lies at -2.69 eV from the clean slab and the free adsorbate.", "series": ["Core levels after adsorption of compounds of Al on bare MgO(100), changing the ligands", "Core levels after adsorption of AlMe2(OiPr) on bare oxides, changing the oxide"], "slab": "The slab was cut from the bulk crystal, with 3 planes, of which the lowest is held. Its back is bare and relaxed. Here its cell has 48 Mg, 49 O, Al, 5 C and 13 H in all, on 1.41 nm², which makes 0.71 of the added species per nm².", "definition": "A binding energy is the energy that takes one electron out of that atom's core shell, with the other electrons relaxed and the nuclei held, as in the main line of an X-ray photoelectron spectrum (XPS). It counts from the clean face's vacuum level, with the substrate's own lines held where they are on the clean face, as spectra are aligned in practice. A measured spectrum counts from the sample's Fermi level, and so lies several eV lower, so it's the distances between the lines here, the substrate's included, that compare with one. A shift is this line less the other, so that a positive one is a higher binding energy. Its initial-state part is the change in the depth of the shell's Kohn–Sham level without a hole, and its final-state part is the rest, which is negative where the hole is better screened. Satellites, multiplets and vibrations are left out.", "method": "Plane-wave PAW DFT in VASP 6.6.1, in r²SCAN, HSE06 and PBEsol, all on that one structure, with a cutoff of 450 eV, real-space projectors, Gaussian smearing of 0.05 eV, the Γ point, and the Coulomb kernel cut off across the vacuum. The PAW files are Mg_GW, O, Al_GW, C and H. Each energy is the difference of two self-consistent total energies, with and without the hole (ΔSCF). The hole is spherical and has no spin, and the rest of the core is frozen. The runs have no spin. The electron leaves the slab. Our own classical correction turns the thin slab, with a hole in every cell, into a thick solid with one hole. It treats the hole as a charge in a layered dielectric (after Komsa and Pasquarello, Phys. Rev. Lett. 110, 095505, 2013), whose permittivity is the slab's own answer to a field in r²SCAN. With a hole the bands' fillings are held, with few or no empty bands, so VASP's warnings of too few bands and of their order are expected. The energy is minimised until a step gains under 3 meV, or for at most 16 steps (twice, if those still gain over 30), in PBEsol from the ground state's orbitals, and then in each other functional from the last one's. That aims at the state which grows out of the ground state, though where the hole pulls an empty level down, electrons can drift into it. Charges are Bader's, from critic2, and count the hole's own. They're only a rough guide to a shift, since a hole makes its atom's basin swell, and the border between two atoms of one element moves easily. So a species' gain of Bader electrons overstates what the hole draws from the slab, most of all where its atom is bonded to the surface. A bond here is a distance within about 0.4 Å of the sum of two covalent radii.", "scale": "The calculation gives only differences, so each functional is made to match one measured line of each element, which no shift depends on: Al 2p3/2 at 72.7 eV from the Fermi level in aluminium (as given by Preobrajenski et al., 2021), with HSE06 made to match r²SCAN on AlCl3 gas instead; O 1s at 539.9 eV in H2O gas (as given by Ozaki et al., 2016); C 1s at 290.84 eV in CH4 gas (as given by Wang and Chong, 2025); Mg 2p3/2 at 49.5 eV from the Fermi level in magnesium (as given by the X-Ray Data Booklet), with HSE06 made to match r²SCAN on MgCp2 gas instead. ", "known_errors": "Our lab check was on OH, water and small molecules on oxides, half of them on TiO₂. r²SCAN missed 14 measured shifts between two lines of one element in one sample by 0.30 eV on average, or 11% of their mean size (HSE06 by 0.31 eV and PBEsol by 0.29 eV), and by 1.1 at most, and had the right sign in 14 of the 14 of 0.2 eV or more. It missed 4 distances between lines of unlike elements by 0.34 eV on average, or 0.16% (HSE06 by 0.26 eV and PBEsol by 0.53 eV), and by 0.5 at most. That met our own marks. It had no case like this one, with such a species on this sort of substrate, so these values' errors may be larger. The scale of Al and Mg is set in a metallic crystal, and carries over to other materials less well. On such scales r²SCAN's binding energies of gases were off from measurements by -0.1 to +0.1 eV for Sn, -1.2 to -0.3 eV for Ti, -1.1 to -0.3 eV for Cr, +0.3 to +0.4 eV for Fe and +0.2 to +0.9 eV for Co (at most 0.3%), and no other element was tested. A distance between such a line and another element's has that error too, and shifts between like compounds should be surer. On the molecules by which we chose the PAW files, r²SCAN's shifts differed on average from those of all-electron PySCF, whose whole core relaxes, by 0.15 eV for Al (6%; 6 molecules; 0.09 eV in the final-state part alone), 0.03 eV for O (2%; 8 molecules; 0.05 eV in the final-state part alone), 0.05 eV for C (1%; 10 molecules; 0.03 eV in the final-state part alone) and 0.29 eV for Mg (12%; 4 molecules; 0.07 eV in the final-state part alone). In tests on a few insulators and semiconductors, a line moved by 0.03 eV on average and 0.16 at most with the holes twice as far apart, at the same coverage (21 holes, in PBEsol); by 0.03 eV on average and 0.10 at most with a thicker slab (9 holes, in PBEsol); by 0.01 eV on average and 0.08 at most with a finer k-mesh (15 holes, in PBEsol); by 0.03 eV on average and 0.13 at most with a cutoff of 600 eV and exact projectors (9 holes, in r²SCAN). Between our thin slabs of one compound, the distance of the substrate's own lines from each other varies by up to about 0.4 eV (0.7 in SrTiO₃). No shift of a surface species from a free molecule was checked against measurements, and such a one also has the error of the face's vacuum level. The lines are for this coverage, and include the field of the species in the other cells. In three PBEsol tests outside metals, a quarter of the coverage moved a line by 0.14 to 0.37 eV, or 14 to 27% of the species' change to the vacuum level. A line also depends on its structure: bonds 0.02 Å shorter moved one molecule's Hf 4f by 0.22 eV.", "substrate": {"about": "Its own lines are of a hole on one atom near the clean slab's middle, which is only 2 Å under its outermost atoms, moved by their initial-state shifts to the mean of that element's atoms there.", "binding_energy_eV": {"Mg 2p3/2": {"r²SCAN": 53.14, "HSE06": 53.14, "PBEsol": 53.01}, "O 1s": {"r²SCAN": 533.87, "HSE06": 533.69, "PBEsol": 534.04}}, "electronic_permittivity_in_the_slab's_middle_in_r²SCAN": 3.1, "change_of_the_vacuum_level_from_the_clean_face's_in_r²SCAN_eV": 0.23}, "lines": [{"line": "Al 2p3/2", "atom": "Al1", "which_is": "Al in AlMe2(OiPr), bonded to O and 2 C, and to O of the surface", "atoms_like_it_with_itself": 1, "bond_lengths_ang": {"O": [1.77], "C": [1.98, 1.98], "surface O": [1.83]}, "height_over_the_clean_face's_outermost_heavy_atom_ang": 2.1, "binding_energy_eV": {"r²SCAN": 77.28, "HSE06": 77.16, "PBEsol": 77.19}, "shifts": [{"from": "free AlMe2(OiPr)'s Al bonded to O and 2 C", "eV": {"r²SCAN": -2.16, "HSE06": -2.27, "PBEsol": -2.18}, "initial-state_part_in_r²SCAN_eV": -1.09, "final-state_part_in_r²SCAN_eV": -1.07}], "in_r²SCAN": {"bader_charge_without_and_with_the_hole_e": [2.37, 2.58], "species'_gain_of_bader_electrons_with_the_hole": 0.2, "correction_for_the_hole's_images_already_included_eV": 2.21}}, {"line": "O 1s", "atom": "O2", "which_is": "O in AlMe2(OiPr), bonded to C and Al, and to Mg of the surface", "atoms_like_it_with_itself": 1, "bond_lengths_ang": {"C": [1.41], "Al": [1.77], "surface Mg": [2.04]}, "height_over_the_clean_face's_outermost_heavy_atom_ang": 2.1, "binding_energy_eV": {"r²SCAN": 535.64, "HSE06": 535.55, "PBEsol": 535.75}, "shifts": [{"from": "the substrate's own line", "eV": {"r²SCAN": 1.77, "HSE06": 1.85, "PBEsol": 1.71}, "initial-state_part_in_r²SCAN_eV": 1.18, "final-state_part_in_r²SCAN_eV": 0.59}, {"from": "free AlMe2(OiPr)'s O bonded to C and Al", "eV": {"r²SCAN": -1.15, "HSE06": -1.2, "PBEsol": -1.17}, "initial-state_part_in_r²SCAN_eV": -0.4, "final-state_part_in_r²SCAN_eV": -0.75}], "in_r²SCAN": {"bader_charge_without_and_with_the_hole_e": [-1.42, -0.81], "species'_gain_of_bader_electrons_with_the_hole": 0.11, "correction_for_the_hole's_images_already_included_eV": 2.24}}, {"line": "C 1s", "atom": "C3", "which_is": "C in AlMe2(OiPr), bonded to 3 H and Al", "atoms_like_it_with_itself": 2, "bond_lengths_ang": {"H": [1.09, 1.1, 1.1], "Al": [1.98]}, "height_over_the_clean_face's_outermost_heavy_atom_ang": 2.9, "binding_energy_eV": {"r²SCAN": 287.97, "HSE06": 287.96, "PBEsol": 288.04}, "shifts": [{"from": "free AlMe2(OiPr)'s C bonded to 3 H and Al", "eV": {"r²SCAN": -1.61, "HSE06": -1.66, "PBEsol": -1.64}, "initial-state_part_in_r²SCAN_eV": -0.61, "final-state_part_in_r²SCAN_eV": -1.0}], "in_r²SCAN": {"bader_charge_without_and_with_the_hole_e": [-0.63, -1.36], "species'_gain_of_bader_electrons_with_the_hole": 0.1, "correction_for_the_hole's_images_already_included_eV": 2.28}}, {"line": "C 1s", "atom": "C4", "which_is": "C in AlMe2(OiPr), bonded to H, O and 2 C", "atoms_like_it_with_itself": 1, "bond_lengths_ang": {"H": [1.1], "O": [1.41], "C": [1.52, 1.52]}, "height_over_the_clean_face's_outermost_heavy_atom_ang": 3.3, "binding_energy_eV": {"r²SCAN": 290.98, "HSE06": 290.98, "PBEsol": 290.99}, "shifts": [{"from": "free AlMe2(OiPr)'s C bonded to H, O and 2 C", "eV": {"r²SCAN": -0.92, "HSE06": -0.96, "PBEsol": -0.95}, "initial-state_part_in_r²SCAN_eV": -0.1, "final-state_part_in_r²SCAN_eV": -0.82}], "in_r²SCAN": {"bader_charge_without_and_with_the_hole_e": [0.65, -0.51], "species'_gain_of_bader_electrons_with_the_hole": 0.1, "correction_for_the_hole's_images_already_included_eV": 2.33}}, {"line": "C 1s", "atom": "C5", "which_is": "C in AlMe2(OiPr), bonded to 3 H and C", "atoms_like_it_with_itself": 2, "bond_lengths_ang": {"H": [1.09, 1.09, 1.1], "C": [1.52]}, "height_over_the_clean_face's_outermost_heavy_atom_ang": 3.3, "binding_energy_eV": {"r²SCAN": 289.31, "HSE06": 289.3, "PBEsol": 289.3}, "shifts": [{"from": "free AlMe2(OiPr)'s C bonded to 3 H and C", "eV": {"r²SCAN": -0.99, "HSE06": -1.0, "PBEsol": -1.02}, "initial-state_part_in_r²SCAN_eV": -0.07, "final-state_part_in_r²SCAN_eV": -0.92}], "in_r²SCAN": {"bader_charge_without_and_with_the_hole_e": [0.03, -1.1], "species'_gain_of_bader_electrons_with_the_hole": 0.09, "correction_for_the_hole's_images_already_included_eV": 2.33}}, {"line": "Mg 2p3/2", "atom": "Mg6", "which_is": "surface Mg bonded to 5 O, and to O of the species", "atoms_like_it_with_itself": 1, "bond_lengths_ang": {"O": [2.02, 2.13, 2.13, 2.19, 2.28], "species O": [2.04]}, "height_over_the_clean_face's_outermost_heavy_atom_ang": 0.1, "binding_energy_eV": {"r²SCAN": 53.52, "HSE06": 53.57, "PBEsol": 53.39}, "shifts": [{"from": "the substrate's own line", "eV": {"r²SCAN": 0.38, "HSE06": 0.42, "PBEsol": 0.38}, "initial-state_part_in_r²SCAN_eV": 0.21, "final-state_part_in_r²SCAN_eV": 0.17}], "in_r²SCAN": {"bader_charge_without_and_with_the_hole_e": [1.68, 2.29], "correction_for_the_hole's_images_already_included_eV": 2.0}}, {"line": "O 1s", "atom": "O7", "which_is": "surface O bonded to 5 Mg, and to Al of the species", "atoms_like_it_with_itself": 1, "bond_lengths_ang": {"Mg": [2.15, 2.19, 2.19, 2.28, 2.41], "species Al": [1.83]}, "height_over_the_clean_face's_outermost_heavy_atom_ang": 0.3, "binding_energy_eV": {"r²SCAN": 534.85, "HSE06": 534.7, "PBEsol": 534.95}, "shifts": [{"from": "the substrate's own line", "eV": {"r²SCAN": 0.98, "HSE06": 1.0, "PBEsol": 0.91}, "initial-state_part_in_r²SCAN_eV": 1.07, "final-state_part_in_r²SCAN_eV": -0.09}], "in_r²SCAN": {"bader_charge_without_and_with_the_hole_e": [-1.71, -0.98], "correction_for_the_hole's_images_already_included_eV": 2.04}}], "agreement_of_the_functionals": {"shifts_whose_sign_they_agree_on": 8, "shifts_whose_sign_they_disagree_on": 0, "their_mean_span": "0.07 eV, or 6% of the shifts' mean size"}, "clean_face's_top_atoms'_binding_energies_in_r²SCAN_eV": ["O bonded to 5 Mg, 0.0 Å deep: 533.71", "Mg bonded to 5 O, 0.0 Å deep: 53.87"], "structure": {"about": "In Å, with z along the outward normal. The atoms with lines are numbered, and the rest of the species and the slab's nearest atoms follow.", "cell_ang": [[11.866, 0.0, 0.0], [0.0, 11.866, 0.0], [0.0, 0.0, 19.0]], "atoms": ["Al1 0.00 0.00 0.00", "O2 -1.26 -1.25 0.03", "C3 -0.68 1.69 0.77", "C4 -1.83 -1.85 1.18", "C5 -3.33 -1.57 1.22", "Mg6 -1.47 -1.46 -1.98", "O7 0.13 0.14 -1.82", "H 0.05 2.51 0.78", "H -0.94 1.49 1.82", "H -1.60 2.11 0.33", "C 1.69 -0.71 0.75", "H 2.51 0.01 0.77", "H 2.10 -1.63 0.31", "H 1.49 -0.98 1.80", "C -1.53 -3.34 1.19", "H -1.86 -3.80 2.12", "H -0.46 -3.52 1.06", "H -2.07 -3.83 0.37", "H -1.37 -1.40 2.08", "H -3.52 -0.50 1.14", "H -3.82 -2.09 0.39", "H -3.77 -1.94 2.15", "O -2.90 -2.89 -2.12", "O 0.12 -2.87 -2.12", "O -2.88 0.14 -2.12", "Mg 1.64 1.65 -2.13", "O -1.37 -1.36 -4.17", "Mg -1.43 1.65 -2.09", "Mg 1.64 -1.42 -2.08", "Mg 0.09 0.10 -4.23", "Mg -1.38 -4.35 -2.13", "Mg -4.36 -1.36 -2.13", "O 3.09 -2.86 -2.09", "O -2.87 3.10 -2.09", "O 3.07 0.12 -2.12", "O 0.11 3.09 -2.11", "Mg -2.87 -2.85 -4.21", "Mg 0.10 -2.85 -4.19", "Mg -2.86 0.11 -4.19", "O 1.57 1.58 -4.19", "O -1.36 1.59 -4.18", "O 1.57 -1.35 -4.18", "O -2.86 -5.82 -2.09", "O -5.83 -2.85 -2.09", "Mg -4.35 -4.34 -2.14", "Mg -7.30 -1.37 -2.13"]}, "run_times": ["the ground state of a slab in VASP, in PBEsol and then r²SCAN and then HSE06, with its answer to a field (116 atoms): 501 s on 16 vCPUs (AMD EPYC).", "a core hole of a slab in VASP, in PBEsol and then r²SCAN and then HSE06, 7 runs (116 atoms): 298 to 432 s each on 16 vCPUs (AMD EPYC, Intel Xeon)."]}